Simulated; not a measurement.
{"formula": "Cs2PdSeS", "space_group": "Imm2", "property": "relaxed structure and formation energy", "method": {"name": "r²SCAN+rVV10", "program": "dft"}, "notes": ["A learned potential took the relaxation's first steps, and DFT finished it. No distortion of lower symmetry was looked for, except any that an order of spins or orbitals brings, so the crystal may be unstable against one.", "The hull is built from a list of measured and predicted phases of these elements, in the same method. Most of those were relaxed by a learned potential and then loosely by DFT, which in a few left the potential's cell as it was.", "In our tests the cohesive energies of 22 transition metals missed by 0.4 eV per atom on average, and a compound carries its elements' errors in proportion.", "Our list of phases has no other structure of this formula, so none was compared.", "The gap in r²SCAN+rVV10 is typically 20 to 30% too narrow, by our tests."], "values": {"formation_energy_eV_per_atom": -1.079, "energy_above_hull_meV_per_atom": 5, "cohesive_energy_eV_per_atom": 3.44, "band_gap_eV": 1.17, "gap_is_direct": false, "least_direct_gap_eV": 1.6, "density_g_per_cm3": 5.33, "volume_Å3_per_atom": 30.12, "magnetic_order": "none", "dimensions_of_bonding": 3, "is_polar": true, "nearest_neighbours_Å": {"Pd–S": 2.41, "Pd–Se": 2.49, "Cs–S": 3.5}, "neighbours": {"Cs": "3 S (2 at 3.50 and 1 at 3.63 Å) and 3 Se (1 at 3.56 and 2 at 3.60 Å)", "Pd": "2 S at 2.41 Å and 2 Se at 2.49 Å [PdS₂Se₂ square, angles 80 to 103°]", "Se": "2 Pd at 2.49 Å (98° apart) and 6 Cs (2 at 3.56 and 4 at 3.60 Å)", "S": "2 Pd at 2.41 Å (103° apart) and 6 Cs (4 at 3.50 and 2 at 3.63 Å)"}, "shortest_distances_of_other_pairs_Å": {"Cs–Pd": 3.75, "Cs–Cs": 3.76, "Pd–Pd": 3.76}, "lowest_mixture_of_other_formulas": [{"formula": "Cs2PdS2", "space_group": "Immm", "share_of_atoms": 0.5, "formation_energy_eV_per_atom": -1.091, "structure_is_by_analogy": true}, {"formula": "Cs2PdSe2", "space_group": "Immm", "share_of_atoms": 0.5, "formation_energy_eV_per_atom": -1.077, "structure_is_by_analogy": true}], "energy_above_that_mixture_meV_per_atom": 5}, "structure": {"cell": {"a": 3.763, "b": 10.495, "c": 7.627}, "sites": [["Cs", "4d", 0, 0.1915, 0], ["Pd", "2a", 0, 0, 0.4805], ["Se", "2b", 0, 0.5, 0.1949], ["S", "2b", 0, 0.5, 0.7835]], "relaxed_in": "r²SCAN+rVV10", "before_relaxation": {"source": "a calculated one from the Open Quantum Materials Database", "space_group": "Imm2", "cell": {"a": 3.836, "b": 10.671, "c": 7.756}, "sites": [["Cs", "4d", 0, 0.1915, 0], ["Pd", "2a", 0, 0, 0.4796], ["Se", "2b", 0, 0.5, 0.1905], ["S", "2b", 0, 0.5, 0.7862]]}}, "notes_on_the_results": {"notes": ["Through its 2 Se and 2 S, Pd shares edges with 2 Pd. That count leaves out Cs.", "The formation energy is relative to bcc Cs, fcc Pd (ferromagnetic in r²SCAN+rVV10, unlike the real metal; the moments lower that metal by about 10 meV per Pd atom), trigonal Se and orthorhombic S₈.", "No moments survive from a start with parallel spins.", "The band gap is indirect, from Γ to a point near k = (0.3, 0, 0.54). The least direct gap lies at the zone-boundary point k = (0.5, 0.5, 0.5). Here k is in the reciprocal axes of the conventional cell."], "on_the_method": {"known_error": "On compounds with a large volume per atom in our tests, it missed measured formation enthalpies by 0.06 eV per atom and volumes by 1.7% on average. Its competing phases and elements may have used any of our builds. Put on one zero, their energies agreed within 0.13 meV per atom in nine of ten, but about one magnetic run in fifty ended in another state."}}, "run_times": {"relaxation_and_ground_state": ["The learned potential PET-MAD, first guess at the structure, which DFT may not use (5 atoms): 10 s on 4 vCPUs (Intel Xeon).", "r²SCAN+rVV10 single point, 2 runs (5 atoms): 10 s (72 k-points, spin-polarised) and 10 s (288 k-points) on 4 vCPUs (Intel Xeon).", "r²SCAN+rVV10 relaxation (5 atoms, 72 k-points, 5 steps): 13 s on 4 vCPUs (Intel Xeon).", "r²SCAN+rVV10 single point with band energies, 2 runs (5 atoms, 72 k-points): 7 s (bands at 32 k-points) and 9 s (bands at 94 k-points) on 4 vCPUs.", "Together these used 3.9 vCPU-minutes."]}}